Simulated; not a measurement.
{"formula": "Ti4PdIn", "space_group": "P4/mmm", "property": "optical response and colour of a metal", "method": {"name": "r²SCAN", "program": "dft", "known_error": "In our tests on 21 metals, its reflectance near 633 nm missed the measured one by 4 percentage points in the median, but by 19 to 28 in copper, TiN and AuAl₂, and in an earlier test by 38 in VN."}, "notes": ["The spectrum is that of independent particles, without local fields or spin–orbit coupling. The free electrons' damping isn't calculated, but taken as 0.1 eV. The transitions between bands are smeared by 0.1 eV, and their lifetimes, which would smooth peaks and dips, are left out.", "A reflectance is a flat surface's at normal incidence, and the colour is that of its mirror reflection in daylight. They and ε are means over polarisations. The film is free-standing and has that mean ε, and the sunlight is AM1.5G. The sphere is far smaller than the wavelength, and a value for a range is a mean over photon energy. The dip is the lowest clear local minimum from 390 to 750 nm, and its place is only rough.", "The lowest plasmon is taken as the first energy at which ε₁ rises through zero with an ε₂ under 2, or under 5 if that zero is sharp. The strongest peak of energy loss can lie far higher. Over 8 eV ε₁ often grazes zero, so the plasmon can be many eV wide, and another zero could have counted. Its energy hasn't been tested against measurement."], "structure": {"cell": {"a": 3.133, "c": 10.526}, "sites": [["Ti", "2g", 0, 0, 0.3154], ["Ti", "2h", 0.5, 0.5, 0.1534], ["Pd", "1a", 0, 0, 0], ["In", "1d", 0.5, 0.5, 0.5]], "relaxed_in": "r²SCAN", "starting_structure": "a calculated one from the Alexandria database"}, "values": {"unscreened_plasma_energy_of_free_electrons_eV": 3.75, "least_unscreened_plasma_energy_over_polarisations_eV": 2.61, "polarisation_of_plasmon_and_onset": "across c", "lowest_plasmon_eV": 14.0, "interband_onset_eV": null, "reflectance_percent": {"450 nm": 50, "550 nm": 56, "633 nm": 61, "650 nm": 61}, "permittivity_at_633_nm": {"ε1": -3.0, "ε2": 30}, "dip_in_reflectance": {"wavelength_nm": 420, "reflectance_percent": 46}, "interband_ε2": {"0.5 eV": 36, "0.75 eV": 31, "1 eV": 36, "1.25 eV": 32, "1.5 eV": 31, "2 eV": 28, "3 eV": 15, "5 eV": 8.1}, "plasmonic_quality_−ε1/ε2_at_633_nm": 0.1, "colour_CIELAB": {"L*": 80, "a*": 0, "b*": 7, "C*": 7}, "sunlight_absorbed_by_an_opaque_piece_percent": 42, "daylight_through_a_10_nm_film_percent": 21, "width_of_hyperbolic_range_eV": 0.0, "absorption_of_a_small_sphere_in_water_um2_per_um3": {"400 to 700 nm": 14, "700 to 1350 nm": 4.0}, "mean_interband_ε2_from_800_to_2500_nm": 33}, "ground_state": {"method": "r²SCAN", "program": "dft", "energy_above_hull_meV_per_atom": 22, "magnetic_order": "none"}, "notes_on_the_results": {"notes": ["The free electrons' plasma energy is 3.75 eV (4.2 across c and 2.6 along c). The plasmon is given for light polarised across c, where the crystal conducts best. That polarisation's ε₁ first rises through zero at 0.75 eV, but with an ε₂ of 34 that is too damped to count as a plasmon. The lowest zero that is sharp, or has little loss, is the plasmon at 14.00 eV.", "Up to 8 eV, the mean ε₂ of the transitions between bands has a local peak of 36 at 1.0 eV. For light polarised across c, the ε₂ of the transitions between bands is already over 1 at 0.3 eV, the lowest energy that is looked at, so no onset is given. A clear window, in which it stays under 1 just above the plasmon, is looked for only where the plasmon lies under 5 eV.", "At 633 nm, depending on the polarisation, it reflects 63% across c and 58% along c, a contrast of 6 points by the unrounded values.", "The absorption of a small sphere of it in water has no strong, clear peak between 0.5 and 5 eV, but rises to 64 μm² per μm³ by 5 eV. The sphere's plasmon needs ε₁ near −3.5 and a small ε₂.", "From 2.12 eV to 2.86 eV, ε₁ is negative for one polarisation and positive for another, and that is the widest of several such stretches. But to count as hyperbolic it has to be larger in size than ε₂ in both, and no such range is 0.05 eV wide. Within that stretch it comes nearest at 2.36 eV, where ε is −6.2 + 19i across c and 4.4 + 18i along c."]}, "run_times": {"this_property": ["r²SCAN single point with independent-particle optics (6 atoms, 588 k-points, 147-point k-mesh for the optics, 98 bands, k·p interpolation between the k-points): 44 s on 4 vCPUs (AMD EPYC)."]}}